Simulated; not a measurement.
{"formula": "RbPbPS4", "space_group": "P2_12_12_1", "property": "second-order optical susceptibility", "method": {"name": "r²SCAN perturbation theory to third order, for the electrons at low frequency with the ions held, on the structure from r²SCAN+rVV10", "program": "The DFT code, with our own scripts for the figures over directions", "known_error": "In our tests on 17 crystals with gaps over 1.5 eV in r²SCAN, a main entry was typically 15% from the one measured with infrared light and at worst 3 times it, in NaNO₂, and small entries were far rougher."}, "notes": ["The response has local fields but no excitons, and keeps r²SCAN's own gap, which is about 2.7 eV on its k-mesh, though a mesh can miss the band edges.", "d is half of χ⁽²⁾, in Voigt's notation with x, y and z along a, b and c. Symmetry, and Kleinman's at low frequency, gives the entries that aren't listed, and all change sign in the inverted crystal.", "A powder's d is Kurtz and Perry's root mean square over orientations, which ignores phase matching. The largest d is a size, without its sign.", "Miller's ratio is the powder's d over the cube of the mean linear susceptibility.", "The tests that give the known error had no compound of Pb.", "The values leave out spin–orbit coupling.", "The remaining notes are on the crystal's structure and ground state.", "The gap in r²SCAN+rVV10 is typically 20 to 30% too narrow, by our tests.", "With spin–orbit coupling a gap in r²SCAN+rVV10 is usually too narrow, so it needn't be nearer the real one than the gap without."], "values": {"powder_d_pm_per_V": 0.59, "largest_d_with_pump_and_harmonic_polarised_alike_pm_per_V": 0.8, "light_polarised_for_that_d": "at θ = 55° from z and φ = 45° from x", "d_pm_per_V": {"d14": 0.69}, "refractive_indices_for_light_polarised": {"along a": 2.347, "along b": 2.271, "along c": 2.01}, "miller_ratio_pm_per_V": 0.01}, "structure": {"cell": {"a": 6.435, "b": 6.712, "c": 17.191}, "sites": [["Rb", "4a", 0.0114, 0.0045, 0.0423], ["Pb", "4a", 0.2117, 0.5262, 0.7302], ["P", "4a", 0.2191, 0.0114, 0.3476], ["S", "4a", 0.0438, 0.5062, 0.0866], ["S", "4a", 0.098, 0.7502, 0.8745], ["S", "4a", 0.1114, 0.2411, 0.8675], ["S", "4a", 0.1511, 0.0336, 0.2304]], "relaxed_in": "r²SCAN+rVV10", "starting_structure": "a measured one from the Crystallography Open Database"}, "ground_state": {"method": "r²SCAN+rVV10", "program": "dft", "energy_above_hull_meV_per_atom": 0, "magnetic_order": "none"}, "run_times": {"this_property": ["r²SCAN DFPT Raman tensors and χ⁽²⁾ with their ground state (28 atoms, 32 k-points, further k-points of its own for the field's response): 10 min on 16 vCPUs (Intel Xeon)."]}}